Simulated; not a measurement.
{"formula": "Ba5Bi3F", "space_group": "I4/mcm", "property": "spin–orbit splittings at the band edges", "method": {"name": "r²SCAN with spin–orbit coupling", "program": "dft", "known_error": "In our tests on 11 semiconductors with no atom heavier than tellurium, r²SCAN's split-off energies were typically 5% under the measured ones (in Carrier and Wei, arXiv:cond-mat/0403409), while its gaps are usually too narrow, and its spin splittings have had only one test against measurement (Sakano et al., arXiv:1205.3005)."}, "notes": ["The bands, and so the gap, were made self-consistent with spin–orbit coupling, with no atom moved.", "The crystal has an inversion, which with time reversal keeps every level twofold, so no band's spins are split.", "Coordinates of k are in the reciprocal axes of the conventional cell.", "The remaining notes are on the crystal's structure and ground state.", "The ground state's two gaps alone don't show whether spin–orbit coupling has inverted the bands.", "Without spin–orbit coupling, the gap in r²SCAN+rVV10 of a compound of Pb, Bi or Po can be far wider than the real one, as it is in PbTe and Bi₂Te₃.", "With spin–orbit coupling a gap in r²SCAN+rVV10 is usually too narrow, unless the bands are inverted, so it needn't be nearer the real one than the gap without."], "caution": "Some of these results are doubtful; see the notes after them.", "values": {"r²SCAN_gap_without_the_coupling_eV": 0.82, "r²SCAN_gap_with_the_coupling_eV": 0.38, "valence_top_at": "Γ", "conduction_bottom_at": "zone-boundary point k = (0, 0, 1)", "valence_spin_splitting_meV": 0, "valence_spin_splitting_coefficient_α_eV_Å": 0, "conduction_spin_splitting_meV": 0, "conduction_spin_splitting_coefficient_α_eV_Å": 0}, "structure": {"cell": {"a": 9.54, "c": 15.502}, "sites": [["Ba", "4c", 0, 0, 0], ["Ba", "16l", 0.152, 0.652, 0.1434], ["Bi", "4a", 0, 0, 0.25], ["Bi", "8h", 0.3482, 0.8482, 0], ["F", "4b", 0, 0.5, 0.25]], "relaxed_in": "r²SCAN+rVV10", "starting_structure": "a calculated one from the Alexandria database"}, "ground_state": {"method": "r²SCAN+rVV10", "program": "dft", "energy_above_hull_meV_per_atom": 0, "magnetic_order": "none"}, "notes_on_the_results": {"notes": ["In so narrow a gap the coupling may have inverted the bands, which this calculation doesn't check.", "Without the coupling, the valence edge at Γ has three levels within 407 meV. With it, the second pair of levels there lies 297 meV lower than the first, and the third 943 meV lower. The closest fit to one threefold level has a split-off energy of 713 meV. That doesn't count as a value, since levels so far apart may be unrelated, and fit by chance.", "Without the coupling, the conduction edge isn't a threefold level that lies clear of the other bands, so it gets no split-off energy."]}, "run_times": {"this_property": ["r²SCAN single point, 2 runs (18 atoms): 16 s (16 k-points) and 26 s (75 k-points) on 4 vCPUs (AMD EPYC).", "r²SCAN single point with band energies, 2 runs (18 atoms, 32 k-points): 20 s (bands at 42 k-points) and 21 s (bands at 22 k-points) on 16 vCPUs (AMD EPYC).", "r²SCAN single point with band energies, 2 runs (18 atoms, 32 k-points, bands at 5 k-points): 20 to 22 s each on 4 vCPUs (AMD EPYC).", "r²SCAN+SOC single point with band energies (18 atoms, 3×3×3 k-mesh, with a search for the band edges over many further k-points): 30 s on 16 vCPUs (AMD EPYC).", "Together these used 25 vCPU-minutes."]}}